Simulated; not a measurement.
{"formula": "V2Rh3Ir3", "space_group": "P-6m2", "property": "electric field gradients and quadrupole couplings", "method": {"name": "r²SCAN", "program": "dft", "known_error": "These runs use's own PAW data, which differ from the ground state's."}, "notes": ["The gradients are for atoms at rest. Vzz is the tensor's principal value of largest size. A coupling is the size of eQVzz/h, for the isotope's tabulated quadrupole moment Q (Stone, IAEA, INDC(NDS)-0833, 2021). A site's number counts its element's sites in the structure's order.", "Spin–orbit coupling is left out, which can move the gradients at and beside Ir. In our tests it moved some heavy elements' by next to nothing, and Bi's in Bi₂Se₃ by over half."], "caution": "Some of these results are doubtful; see the notes after them.", "values": {"sites": {"V1": {"Vzz_1e21_V_per_m2": -2.98, "asymmetry": 0.0, "isotope": "51V", "quadrupole_coupling_size_MHz": 3.75, "highest_NQR_line_MHz": 0.803}, "V2": {"Vzz_1e21_V_per_m2": -0.16, "asymmetry": 0.0, "isotope": "51V", "quadrupole_coupling_size_MHz": 0.198, "highest_NQR_line_MHz": 0.042}, "Rh": {"Vzz_1e21_V_per_m2": -4.02, "asymmetry": 0.19}, "Ir": {"Vzz_1e21_V_per_m2": 6.47, "asymmetry": 0.05, "Vzz_axis": "at right angles to c (towards a neighbouring V)", "isotope": "191Ir", "quadrupole_coupling_size_MHz": 128, "highest_NQR_line_MHz": 63.9}}}, "structure": {"cell": {"a": 5.4, "c": 4.306}, "sites": [["V", "1a", 0, 0, 0], ["V", "1d", "1/3", "2/3", 0.5], ["Rh", "3j", 0.4988, 0.5012, 0], ["Ir", "3k", 0.8335, 0.1665, 0.5]], "relaxed_in": "r²SCAN", "starting_structure": "a calculated one from the Open Quantum Materials Database"}, "ground_state": {"method": "r²SCAN", "program": "dft", "energy_above_hull_meV_per_atom": 0, "magnetic_order": "none"}, "notes_on_the_results": {"notes": ["Among the atoms of Ir, Vzz lies along 3 different directions.", "By Löwdin's projections in the DFT code, Ir's d orbitals hold 7.88 electrons, and dxy + dx²−y² − (dxz + dyz)/2 − dz² is 0.00, with z along the axis of Vzz. These counts move charge from anions to cations, so they compare only between sites with like neighbours, and to about 0.03 electron. A positive imbalance makes Vzz more positive, but uneven p orbitals, which aren't counted, often outweigh it.", "The gradient at Ir is less sure than the known error says.", "At V1, V2 and Rh, a coarser mesh of k-points may change the gradient by up to a quarter, or by 0.04 × 10²¹ V/m² where it is small."]}, "run_times": {"this_property": ["r²SCAN single point with electric field gradients (8 atoms, 4,275 k-points): 2.1 min on 4 vCPUs (Intel Xeon).", "r²SCAN single point with electric field gradients on a coarser k-mesh as a check (8 atoms, 2,160 k-points): 35 s on 4 vCPUs (Intel Xeon).", "r²SCAN single point (8 atoms, 972 k-points): 48 s on 4 vCPUs (Intel Xeon).", "Together these used 14 vCPU-minutes."]}}